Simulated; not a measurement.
{"formula": "BiAlSe2", "space_group": "R-3m", "property": "phonon spectrum", "method": {"name": "harmonic phonons by finite displacements in r²SCAN+rVV10", "program": "Our DFT code for the forces and phonopy 4.13 for the interpolation, with our own scripts for the force constants and sums", "known_error": "In our tests of r²SCAN, 11 of 136 crystals with a measured structure had an imaginary mode, and in 7 crystals whose lowest mode was at 20i to 73i cm⁻¹, VASP's lay within 9 cm⁻¹ of it."}, "notes": ["The force constants are from frozen waves at 4 distinct wavevectors, on a superlattice that is at least 7 Å across.", "The electrons are smeared by 0.15 eV, which weakens any anomaly that comes from the Fermi surface.", "The zone's boundary is listed only where a wave doubles the cell.", "In a metal an imaginary mode can depend on the functional: in our test on a compound without moments, one of about 70i cm⁻¹ in r²SCAN was a real 75 in PBEsol.", "The k-points can move a metal's low modes far: in our tests a denser mesh raised one by half in one metal, and made a large imaginary one real in another.", "The dispersion's lines are in the reciprocal axes of the conventional cell, and run from Γ up to the wave that doubles the primitive cell. A point with * is interpolated, which is least sure for the lowest branches, and can make a real mode imaginary. On a superlattice under 10 Å across, a low mode with * can be off by half or more, as one was in our test of HfVGe.", "A negative frequency is an imaginary one.", "Wavevectors q are in the reciprocal axes of the conventional cell.", "The vibrations are calculated without spin–orbit coupling, which can shift them with such heavy atoms."], "caution": "Some of these results are doubtful; see the notes after them.", "structure": {"cell": {"a": 3.655, "c": 25.731}, "sites": [["Bi", "3a", 0, 0, 0], ["Al", "3b", 0, 0, 0.5], ["Se", "6c", 0, 0, 0.1124]], "relaxed_in": "r²SCAN+rVV10", "starting_structure": "a calculated one from the Alexandria database"}, "values": {"has_imaginary_modes": true, "most_imaginary_frequency_cm-1": -49, "most_imaginary_at": "q = (1/2, 0, 1/2)", "highest_frequency_cm-1": 377, "optical_frequencies_at_gamma_cm-1": [39, 39, 76, 120, 120, 221, 282, 282, 366], "frequencies_at_zone_boundary_cm-1": {"q = (1/2, 0, 1/2)": [-49, 20, 72, 92, 120, 133, 145, 186, 195, 257, 281, 369], "q = (0, 1/2, 1)": [-44, 14, 53, 95, 121, 129, 171, 186, 199, 257, 281, 342], "q = (0, 0, 3/2)": [16, 16, 27, 27, 87, 118, 123, 123, 222, 282, 282, 377]}, "dispersion_cm-1": {"(ζ, 0, 0)": {"ζ = 0": [0, 0, 0, 39, 39, 76, 120, 120, 221, 282, 282, 366], "ζ = 3/8*": [-43, 19, 55, 88, 106, 130, 157, 172, 201, 270, 282, 353], "ζ = 1/2*": [-48, 19, 68, 93, 120, 132, 151, 187, 195, 257, 281, 362], "ζ = 3/4*": [-29, 23, 62, 62, 105, 129, 132, 164, 209, 278, 303, 338], "ζ = 9/8*": [18, 23, 40, 57, 81, 105, 124, 142, 217, 283, 289, 360], "ζ = 3/2": [-44, 14, 53, 95, 121, 129, 171, 186, 199, 257, 281, 342]}, "(ζ, ζ, 0)": {"ζ = 0": [0, 0, 0, 39, 39, 76, 120, 120, 221, 282, 282, 366], "ζ = 1/6*": [-33, 17, 39, 79, 102, 128, 144, 156, 205, 278, 311, 326], "ζ = 1/4*": [-41, -16, 55, 101, 127, 146, 160, 167, 195, 258, 303, 339], "ζ = 1/3*": [-36, -32, 58, 97, 148, 155, 174, 175, 178, 249, 313, 325], "ζ = 1/2": [-44, 14, 53, 95, 121, 129, 171, 186, 199, 257, 281, 342]}, "(0, 0, ζ)": {"ζ = 0": [0, 0, 0, 39, 39, 76, 120, 120, 221, 282, 282, 366], "ζ = 3/8*": [5, 5, 33, 37, 37, 84, 121, 121, 221, 282, 282, 368], "ζ = 3/4*": [9, 9, 34, 34, 61, 101, 122, 122, 221, 282, 282, 372], "ζ = 9/8*": [14, 14, 29, 29, 80, 114, 123, 123, 221, 282, 282, 376], "ζ = 3/2": [16, 16, 27, 27, 87, 118, 123, 123, 222, 282, 282, 377]}}, "density_of_states": {"bin_width_cm-1": 20, "percent_of_modes": [5, 3, 6, 4, 5, 8, 8, 8, 7, 6, 4, 0, 3, 4, 7, 3, 4, 3, 1], "percent_imaginary": 9.9}, "mean_frequency_cm-1": null, "zero_point_energy_meV_per_atom": null, "vibrational_entropy_J_per_K_mol_atoms": null, "isochoric_heat_capacity_J_per_K_mol_atoms": null}, "ground_state": {"method": "r²SCAN+rVV10", "program": "our DFT code", "energy_above_hull_meV_per_atom": 71, "magnetic_order": "none"}, "notes_on_the_results": {"notes": ["The imaginary modes weren't calculated again with more k-points, although too few can make one where the bands are steep.", "There are imaginary modes at 2 of the 4 wavevectors that were calculated. The lowest calculated mode is 49i cm⁻¹ at q = (1/2, 0, 1/2). It has 99% of its kinetic energy on Bi, and moves the atoms mostly perpendicular to c. Bi moves furthest. So the crystal, as calculated, would distort at 0 K, unless zero-point motion prevents it. Heat can make such a structure stable, which harmonic phonons can't show.", "The sums over the modes don't count as values, since they need every mode to be real. With every imaginary mode, which is 9.9% of all, taken as a real one of the same size, the sums over the zone give a mean frequency of 155 cm⁻¹, a zero-point energy of 28.8 meV per atom, and at 298 K an entropy of 41.0 and a heat capacity of 23.4 J/(K·mol of atoms). The lowest gap in the spectrum runs from 222 to 249 cm⁻¹."]}, "run_times": {"this_property": ["Our DFT code, r²SCAN+rVV10 single point (4 atoms, 1,936 k-points): 24 s on 4 vCPUs (Intel Xeon).", "Our DFT code, r²SCAN+rVV10 single point, 18 runs: from 12 s (4 atoms, 1,936 k-points) to 84 s (8 atoms, 968 k-points) on 16 vCPUs, summing to 11 min.", "phonopy, phonon spectrum and thermal properties from given force constants (4 atoms): 2 s on 4 vCPUs (Intel Xeon).", "phonopy, phonon density of states from given force constants (4 atoms): 1 s on 4 vCPUs (AMD EPYC).", "phonopy, phonon dispersion from given force constants (4 atoms): 1 s on 4 vCPUs (Intel Xeon).", "Together these used 3.1 vCPU-hours."]}}